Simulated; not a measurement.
{"formula": "Cu4Au4Al3", "space_group": "I4/mmm", "property": "plasma frequency and Fermi velocity", "method": {"name": "r²SCAN", "program": "The DFT code and BoltzTraP2 26.3.1", "known_error": "In our tests on 28 metals, its plasma frequencies missed the measured ones by 13% in the median and were mostly too high, most of all in the magnets Fe and FeSn, at 1.7 and 2.6 times the measured."}, "notes": ["BoltzTraP2 interpolated the bands from 651 irreducible k-points. The sums over the Fermi surface are at 300 K, without spin–orbit coupling. The plasma frequency is Drude's, unscreened. All electrons are taken to have one mean free path λ, which isn't calculated. Correlations that make electrons heavier are left out."], "structure": {"cell": {"a": 3.217, "c": 30.595}, "sites": [["Cu", "4e", 0, 0, 0.0942], ["Cu", "4e", 0, 0, 0.2688], ["Au", "4e", 0, 0, 0.1817], ["Au", "4e", 0, 0, 0.4525], ["Al", "2a", 0, 0, 0], ["Al", "4e", 0, 0, 0.3636]], "relaxed_in": "r²SCAN", "starting_structure": "a calculated one from the Alexandria database"}, "values": {"plasma_frequency_eV": 6.44, "rms_fermi_velocity_1e5_m_per_s": 9.42, "resistivity_times_mean_free_path_1e-16_ohm_m2": 11.8, "lowest_plasma_frequency_eV": 4.29, "highest_plasma_frequency_eV": 7.28, "resistivity_times_mean_free_path_along_best_axis_1e-16_ohm_m2": 9.35, "resistivity_times_mean_free_path_along_worst_axis_1e-16_ohm_m2": 24.2}, "ground_state": {"method": "r²SCAN", "program": "dft", "energy_above_hull_meV_per_atom": 31, "magnetic_order": "none"}, "notes_on_the_results": {"notes": ["The plasma frequency is 7.28 eV in the ab plane and 4.29 along c, with a root mean square of 6.44. On their own k-mesh, these sums have 0.26 states per eV and atom at the Fermi level.", "The resistivity times λ is 9.35 × 10⁻¹⁶ Ω m² in the ab plane and 24.2 along c, with a harmonic mean of 11.8.", "The remaining notes are on the crystal's structure and ground state.", "The crystal's relaxation began in space group Immm with 11 atoms in the primitive cell, and ended within 0.03 Å of the higher symmetry of space group I4/mmm."]}, "run_times": {"this_property": ["r²SCAN single point with band energies, 5 runs (11 atoms, 288 k-points): from 11 s (bands at 108 k-points) to 26 s (bands at 651 k-points) on 16 vCPUs (AMD EPYC), summing to 95 s.", "BoltzTraP2, band interpolation and Boltzmann transport, 3 runs (11 atoms, 6 bands): from 10 s (108 irreducible k-points) to 14 s (242 irreducible k-points) on 4 vCPUs (AMD EPYC), summing to 34 s.", "Together these used 28 vCPU-minutes."]}}